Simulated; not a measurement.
{"formula": "BiMg2AlO6", "space_group": "R3", "property": "band gap under pressure", "method": {"name": "r²SCAN, from cells of slightly less and more volume with the shape and atoms relaxed, at 0 K", "program": "dft", "known_error": "In our tests of r²SCAN on nine mostly stiff crystals without moments, the gap's dE/d ln V was on average 1.0 eV from the measured one and its dE/dP 7 meV per GPa, though a soft crystal's error per GPa can be many times that."}, "notes": ["The slopes leave out spin–orbit coupling, which can change them.", "The remaining notes are on the crystal's structure and ground state.", "The gap in r²SCAN is typically 20 to 30% too narrow, by our tests."], "values": {"gap_slope_with_pressure_meV_per_GPa": 34.9, "gap_slope_with_log_volume_eV": -5.99, "least_direct_gap_slope_with_log_volume_eV": -6.13, "hydrostatic_bulk_modulus_GPa": 172}, "structure": {"cell": {"a": 5.16, "c": 13.778}, "sites": [["Bi", "3a", 0, 0, 0], ["Mg", "3a", 0, 0, 0.2084], ["Mg", "3a", 0, 0, 0.7125], ["Al", "3a", 0, 0, 0.5014], ["O", "9b", 0.0078, 0.641, 0.7715], ["O", "9b", 0.0443, 0.3807, 0.2651]], "relaxed_in": "r²SCAN", "starting_structure": "a calculated one from the Alexandria database"}, "ground_state": {"method": "r²SCAN", "program": "dft", "energy_above_hull_meV_per_atom": 50, "band_gap_eV": 2.13, "band_gap_with_spin_orbit_eV": 2.15, "magnetic_order": "none"}, "notes_on_the_results": {"notes": ["With 2% less and more volume (steps of 0.02 in ln V), and the shape and atoms relaxed, the pressure changes by +3.58 and −3.29 GPa, which is a bulk modulus of 172 GPa. Each 1% of volume changes a by 0.32% and c by 0.37%.", "The r²SCAN gap changes by +120 meV when squeezed and by −119 meV when stretched, so dE/d ln V is −5.99 eV and dE/dP is 34.9 meV per GPa.", "The least direct gap changes by +123 meV when squeezed and by −122 meV when stretched, so its dE/d ln V is −6.13 eV and its dE/dP is 35.7 meV per GPa."]}, "run_times": {"this_property": ["r²SCAN relaxation in a fixed cell, 5 runs (10 atoms, 7×7×7 k-mesh): from 9 s (2 steps) to 14 s (5 steps) on 16 vCPUs (AMD EPYC), summing to 54 s.", "r²SCAN single point with band energies, 3 runs (10 atoms, 98 k-points, bands at 41 k-points): 4 to 10 s each on 4 vCPUs (AMD EPYC), summing to 19 s.", "Together these used 16 vCPU-minutes."]}}